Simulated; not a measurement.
{"material": "amorphous SiO₂/largely crystalline HfO₂ with an oxide layer of 50% In and 50% Li", "family": "dipole layers between amorphous silica and largely crystalline hafnia", "design": {"dopant": "Li", "codopant": "In", "share": 50}, "added_cations_1e14_per_cm2": {"In": 3.63, "Li": 3.63}, "method": "Learned potentials made this structure. NEP89 quenched the two films, and PET-MAD relaxed them, and then, with every mass set to 25 u, melted the middle of the stack at 5000 K, held it at 3200 K for 4.5 ps, cooled it to 1400 K in 9 ps and then to 100 K, and relaxed it. r²SCAN at 500 eV (PAW, Γ point, dipole correction) then relaxed it for up to 12 steps, towards 0.12 eV/Å. Atoms tagged 0 stayed where the potentials put them, and those tagged 2 moved as one body. The undoped stacks' and crystalline oxides' values were calculated beforehand in the DFT code, with the same PAW files. A threshold shift is the vacuum step of a blank, which is the same stack with a layer of HfO₂, less this stack's.", "check_against_measurements": "This method missed its check: for six elements, differences between mean shifts were 0.32 V off, where 0.25 was allowed and predicting no change gives 0.44. That supports a large change's direction, and not its size. The other quantities are unchecked. No measured shift was compared for In. No measured shift was compared for Li.", "limits": "There is no silicon channel, gate metal or fixed charge, and the layer was put at the interface by hand. The potentials have no explicit long-range electrostatics. PET-MAD's energies favour large dipoles more than r²SCAN's do, so it probably exaggerates differences between layers. The slab's free faces can set its gap. The melt's height is fixed by an assumed volume for each oxide, which the added thickness mostly repeats.", "note": "This is one small glass. Its step scatters from glass to glass by 0.6 to 1.2 V, depending on the layer, so only the mean of many is a prediction. A state's shares are as the DFT code divides it among the atoms, and another division would give other shares.", "zero_of_the_shifts": "The blank only adds HfO₂ to HfO₂, which should shift nothing, yet its vacuum step lies 0.26 ± 0.05 V from that of the stack with no layer, for an unknown cause. So the zero of these shifts is unsure by about that much, and those from the blank were mostly more negative than the measured ones.", "threshold_shift_of_all_cells_V": {"mean": -0.662, "standard_error": 0.074, "cells": 127, "mean_from_the_stack_with_no_layer": -0.394}, "r2SCAN": {"vacuum_step_hafnia_less_silica_eV": -0.874, "slab_gap_eV": 3.335, "highest_filled_state_shares": {"O": 0.94, "Si": 0.0, "Hf": 0.06, "Li": 0.0, "In": 0.01}, "lowest_empty_state_shares": {"O": 0.53, "Si": 0.02, "Hf": 0.13, "Li": 0.01, "In": 0.31}, "threshold_shift_V": -0.142, "largest_force_left_eV_per_angstrom": 0.096, "dopants": {"In": {"effective_coordination_number": 4.57, "oxygen_bond_angstrom": 2.129, "share_of_its_oxygens_on_Si": 0.29, "share_of_its_oxygens_on_Hf": 0.76}, "Li": {"effective_coordination_number": 3.04, "oxygen_bond_angstrom": 1.966, "share_of_its_oxygens_on_Si": 0.79, "share_of_its_oxygens_on_Hf": 0.5}}, "Si_O_Si_bridges": 42, "oxygens_on_one_Si": 12, "O_O_bonds": 0}, "structure_from_the_learned_potentials": {"cell_angstrom": [10.5, 10.5, 28.0], "elements": "O Si O O O Si Si Si Si O O Si O O O O Si O O O O O O Si O Si O O O O O Si O O O O Si O O Si O O Si O Si Si O O O Si Si Si Si O Si Si O Si O O O Si Si O O O O O O O O O O Hf O O O Hf Hf Hf O O O Hf O O O O Hf Hf Hf Hf O Hf Hf O O O O O Hf Hf O O O Hf Hf Hf O O O O O O O Hf O O O O O O O Hf O O Hf Hf Hf O O Hf O O O O Hf O O O O O O Hf Li Li In O O O O Li In O In O In O Li O", "tags": "1001110111111100000110001101011101111010101110000101000111010000011100012222111221212111111121221122212122212222111211122112121221112211221122121111111111111111", "positions_angstrom": [[4.931, 10.333, 12.963], [4.524, 10.298, 5.679], [1.972, 4.996, 6.225], [3.45, 10.485, 9.707], [3.518, 5.577, 14.924], [3.549, 3.274, 11.411], [3.104, 3.962, 6.795], [8.421, 6.393, 11.001], [4.264, 8.901, 12.689], [1.051, 8.726, 10.05], [1.09, 0.686, 11.175], [1.291, 9.53, 11.473], [4.143, 1.883, 11.883], [7.674, 2.481, 9.937], [4.598, 0.019, 7.317], [3.506, 0.895, 5.016], [0.924, 6.164, 6.69], [7.426, 4.479, 6.072], [9.435, 8.549, 8.389], [1.51, 3.957, 15.016], [6.4, 0.513, 10.934], [1.912, 10.171, 6.62], [0.801, 6.593, 8.259], [9.848, 1.529, 6.023], [0.384, 2.891, 12.839], [0.634, 2.279, 11.388], [3.828, 8.836, 5.455], [10.179, 2.921, 10.199], [4.62, 3.964, 6.128], [3.393, 4.324, 12.658], [4.847, 6.298, 9.553], [0.069, 7.706, 9.233], [3.237, 8.404, 7.973], [6.499, 2.07, 12.986], [6.984, 3.281, 16.781], [5.22, 7.943, 11.699], [5.512, 1.09, 12.154], [7.57, 10.186, 7.272], [5.778, 5.399, 13.316], [2.565, 8.672, 6.499], [0.195, 9.092, 12.548], [9.697, 3.078, 6.43], [4.444, 4.729, 13.886], [7.217, 7.12, 10.2], [5.668, 7.57, 10.123], [2.15, 1.126, 5.899], [9.974, 0.565, 7.336], [9.91, 5.659, 6.306], [6.497, 2.114, 6.659], [4.739, 4.772, 9.066], [7.138, 0.727, 6.089], [7.914, 1.046, 10.672], [8.919, 4.444, 6.778], [8.658, 4.427, 8.396], [4.135, 9.626, 8.602], [8.771, 3.648, 9.813], [5.466, 8.827, 9.179], [2.524, 4.752, 15.966], [6.092, 4.233, 8.274], [2.75, 9.051, 12.155], [2.488, 2.455, 6.794], [8.942, 10.105, 8.154], [6.124, 3.7, 6.731], [1.508, 7.546, 6.016], [8.492, 1.073, 5.244], [8.33, 4.746, 10.951], [8.688, 0.083, 9.649], [9.825, 6.805, 10.361], [3.309, 4.565, 8.26], [6.03, 0.002, 5.143], [0.724, 1.404, 5.166], [4.617, 3.862, 10.382], [3.518, 2.75, 21.166], [5.269, 3.866, 21.448], [0.022, 5.276, 20.966], [5.262, 5.237, 22.917], [8.251, 6.695, 12.557], [7.103, 3.421, 18.754], [7.954, 5.083, 16.234], [7.021, 1.283, 22.557], [7.019, 0.027, 20.975], [6.958, 9.095, 17.241], [1.768, 10.487, 22.929], [6.713, 7.323, 13.642], [7.016, 8.001, 21.158], [7.247, 6.688, 15.382], [8.245, 3.651, 14.602], [0.858, 8.677, 16.856], [0.738, 0.221, 16.45], [2.634, 7.696, 17.774], [0.06, 5.362, 18.541], [3.286, 0.313, 18.669], [3.507, 5.277, 20.966], [10.362, 1.885, 18.951], [8.772, 3.865, 21.451], [8.765, 5.24, 22.918], [1.782, 1.481, 19.234], [10.2, 0.032, 18.139], [8.774, 10.488, 22.927], [5.269, 10.488, 22.931], [5.266, 9.118, 21.458], [3.515, 4.717, 18.782], [3.516, 0.026, 20.974], [2.019, 9.205, 19.213], [0.021, 2.75, 21.168], [3.512, 6.528, 22.551], [1.769, 3.868, 21.454], [10.397, 8.564, 18.74], [0.02, 0.028, 20.97], [0.015, 8.002, 21.161], [5.272, 2.43, 22.977], [1.761, 7.681, 22.981], [9.223, 6.924, 18.45], [5.212, 3.805, 19.347], [3.852, 9.143, 17.18], [3.52, 1.281, 22.557], [9.104, 3.866, 19.279], [9.811, 4.892, 16.692], [1.192, 6.948, 19.067], [1.772, 2.43, 22.984], [5.267, 7.678, 22.979], [1.863, 5.823, 16.996], [0.088, 2.238, 17.014], [7.014, 6.531, 22.547], [5.561, 8.939, 19.419], [7.012, 5.276, 20.962], [6.491, 2.413, 14.959], [8.767, 9.118, 21.454], [0.021, 1.279, 22.558], [1.608, 4.144, 19.293], [2.077, 2.98, 10.816], [6.834, 10.458, 18.794], [7.023, 2.751, 21.164], [8.762, 7.68, 22.978], [8.516, 9.13, 19.408], [3.416, 3.808, 16.963], [1.765, 9.118, 21.454], [3.514, 8.001, 21.167], [5.176, 1.058, 18.581], [4.8, 3.367, 14.705], [1.766, 5.238, 22.928], [8.77, 2.431, 22.984], [4.113, 6.498, 18.353], [0.015, 6.532, 22.551], [3.844, 2.092, 16.167], [1.566, 4.285, 13.211], [9.146, 10.104, 13.348], [5.693, 0.848, 15.668], [8.088, 1.601, 18.817], [4.712, 8.181, 14.13], [10.143, 0.724, 14.829], [2.31, 1.264, 9.626], [5.452, 9.346, 15.839], [7.434, 9.157, 13.916], [10.218, 2.913, 14.974], [8.838, 1.121, 11.98], [7.057, 7.44, 18.738], [2.57, 0.812, 16.748], [7.476, 4.105, 12.685], [7.077, 5.448, 18.035]]}, "structure_after_r2SCAN": {"cell_angstrom": [10.5, 10.5, 28.0], "elements": "O Si O O O Si Si Si Si O O Si O O O O Si O O O O O O Si O Si O O O O O Si O O O O Si O O Si O O Si O Si Si O O O Si Si Si Si O Si Si O Si O O O Si Si O O O O O O O O O O Hf O O O Hf Hf Hf O O O Hf O O O O Hf Hf Hf Hf O Hf Hf O O O O O Hf Hf O O O Hf Hf Hf O O O O O O O Hf O O O O O O O Hf O O Hf Hf Hf O O Hf O O O O Hf O O O O O O Hf Li Li In O O O O Li In O In O In O Li O", "tags": "1001110111111100000110001101011101111010101110000101000111010000011100012222111221212111111121221122212122212222111211122112121221112211221122121111111111111111", "positions_angstrom": [[4.826, 10.298, 12.875], [4.524, 10.298, 5.679], [1.972, 4.996, 6.225], [3.446, 10.473, 9.711], [3.261, 5.54, 14.946], [3.442, 3.287, 11.4], [3.104, 3.962, 6.795], [8.354, 6.351, 11.025], [4.155, 8.872, 12.642], [1.003, 8.686, 10.058], [1.006, 0.665, 11.134], [1.186, 9.514, 11.467], [4.016, 1.88, 11.855], [7.595, 2.47, 9.843], [4.598, 0.019, 7.317], [3.506, 0.895, 5.016], [0.924, 6.164, 6.69], [7.426, 4.479, 6.072], [9.435, 8.549, 8.389], [1.191, 3.983, 14.973], [6.283, 0.549, 10.864], [1.912, 10.171, 6.62], [0.801, 6.593, 8.259], [9.848, 1.529, 6.023], [0.26, 2.84, 12.801], [0.548, 2.26, 11.35], [3.828, 8.836, 5.455], [10.104, 2.885, 10.154], [4.62, 3.964, 6.128], [3.22, 4.317, 12.651], [4.826, 6.287, 9.53], [0.025, 7.67, 9.243], [3.237, 8.404, 7.973], [6.337, 2.039, 12.99], [6.643, 3.196, 16.766], [5.106, 7.902, 11.668], [5.386, 1.077, 12.099], [7.57, 10.186, 7.272], [5.568, 5.397, 13.395], [2.565, 8.672, 6.499], [0.072, 9.101, 12.527], [9.697, 3.078, 6.43], [4.224, 4.714, 13.923], [7.174, 7.115, 10.221], [5.627, 7.559, 10.116], [2.15, 1.126, 5.899], [9.974, 0.565, 7.336], [9.91, 5.659, 6.306], [6.497, 2.114, 6.659], [4.731, 4.756, 9.073], [7.138, 0.727, 6.089], [7.807, 1.052, 10.612], [8.919, 4.444, 6.778], [8.658, 4.427, 8.396], [4.135, 9.626, 8.602], [8.705, 3.629, 9.796], [5.461, 8.82, 9.171], [2.199, 4.749, 15.952], [6.092, 4.233, 8.274], [2.631, 9.033, 12.152], [2.488, 2.455, 6.794], [8.942, 10.105, 8.154], [6.124, 3.7, 6.731], [1.508, 7.546, 6.016], [8.492, 1.073, 5.244], [8.254, 4.704, 10.945], [8.632, 0.07, 9.643], [9.756, 6.77, 10.36], [3.309, 4.565, 8.26], [6.03, 0.002, 5.143], [0.724, 1.404, 5.166], [4.55, 3.876, 10.406], [3.083, 2.678, 21.182], [4.833, 3.795, 21.463], [-0.414, 5.205, 20.981], [4.826, 5.166, 22.932], [8.125, 6.616, 12.582], [6.68, 3.377, 18.74], [7.606, 5.023, 16.207], [6.586, 1.212, 22.572], [6.583, -0.045, 20.99], [6.544, 9.048, 17.25], [1.332, 10.416, 22.944], [6.584, 7.315, 13.652], [6.58, 7.929, 21.173], [7.054, 6.719, 15.414], [7.968, 3.592, 14.613], [0.437, 8.635, 16.883], [0.35, 0.178, 16.476], [2.204, 7.618, 17.798], [-0.386, 5.301, 18.59], [2.865, 0.239, 18.702], [3.071, 5.206, 20.981], [9.958, 1.839, 18.957], [8.336, 3.794, 21.466], [8.329, 5.168, 22.933], [1.374, 1.422, 19.254], [9.784, -0.007, 18.157], [8.338, 10.416, 22.942], [4.833, 10.416, 22.946], [4.83, 9.046, 21.473], [3.099, 4.638, 18.802], [3.08, -0.046, 20.989], [1.585, 9.137, 19.244], [-0.415, 2.679, 21.184], [3.076, 6.457, 22.566], [1.333, 3.796, 21.469], [9.972, 8.521, 18.747], [-0.416, -0.044, 20.985], [-0.421, 7.93, 21.176], [4.837, 2.359, 22.992], [1.325, 7.609, 22.996], [8.788, 6.866, 18.51], [4.796, 3.741, 19.36], [3.411, 9.073, 17.2], [3.084, 1.209, 22.572], [8.673, 3.81, 19.293], [9.435, 4.848, 16.725], [0.759, 6.884, 19.069], [1.336, 2.358, 23.0], [4.831, 7.606, 22.994], [1.495, 5.826, 16.934], [-0.286, 2.192, 17.022], [6.578, 6.459, 22.562], [5.136, 8.866, 19.43], [6.576, 5.205, 20.977], [6.194, 2.304, 14.975], [8.331, 9.047, 21.469], [-0.415, 1.208, 22.573], [1.172, 4.077, 19.292], [1.987, 2.97, 10.773], [6.422, 10.4, 18.823], [6.587, 2.68, 21.179], [8.326, 7.609, 22.993], [8.084, 9.087, 19.421], [3.026, 3.768, 16.964], [1.329, 9.047, 21.47], [3.078, 7.93, 21.182], [4.748, 0.987, 18.609], [4.557, 3.328, 14.709], [1.33, 5.167, 22.943], [8.334, 2.359, 22.999], [3.688, 6.419, 18.382], [-0.421, 6.461, 22.566], [3.487, 2.029, 16.184], [1.357, 4.294, 13.177], [8.99, 10.115, 13.262], [5.282, 0.779, 15.643], [7.651, 1.55, 18.82], [4.551, 8.167, 14.097], [9.861, 0.724, 14.807], [2.277, 1.227, 9.679], [5.003, 9.282, 15.9], [7.314, 9.127, 13.786], [9.947, 2.889, 14.956], [8.696, 1.157, 11.937], [6.63, 7.37, 18.714], [2.178, 0.756, 16.773], [7.31, 3.997, 12.732], [6.652, 5.378, 17.98]]}, "run_times": ["melt and quench of 2 cells with the learned potential PET-MAD, 64 runs (160 atoms): 4,083 to 8,524 s each on 4 vCPUs (AMD EPYC).", "r²SCAN relaxation, 127 runs (160 atoms): 105 to 904 s each on 16 vCPUs (AMD EPYC, Intel Xeon).", "HSE06 single point, 4 runs (160 atoms): 442 to 1,433 s each on 16 vCPUs (AMD EPYC, Intel Xeon)."]}